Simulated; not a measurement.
{"formula": "CeMn(AsO4)2", "space_group": "I-4m2", "property": "phonon spectrum", "method": {"name": "harmonic phonons by finite displacements in r²SCAN+U", "program": "The DFT code for the forces and phonopy 4.13 for the interpolation, with our own scripts for the force constants and sums", "known_error": "In our tests of r²SCAN on magnetic insulators, mostly with a U, the highest optical frequency at Γ, without any longitudinal shift, was typically 1% from the measured one and at worst 35% (17 crystals), and the entropy, which lacks the spins' part, up to 22% too low (4)."}, "notes": ["The force constants are from frozen waves at 5 distinct wavevectors, on a superlattice that is at least 11 Å across.", "Its magnetic state has less symmetry than its space group, as has any distortion that comes with it, which can split modes, and where it makes two kinds of one named point, the softer is listed.", "The LO–TO splitting is from Born charges and ε∞ found by perturbation theory with PBEsol+U, on the crystal as relaxed in PBEsol+U, with a U of 3.9 eV on Mn, so the longitudinal modes and the highest frequency are less sure than the rest.", "The sums over the modes are given whether or not the crystal survives to each temperature, and leave out anharmonicity, thermal expansion and the spins' part.", "An instability between the calculated wavevectors could be missed, as could a weak one to a uniform strain.", "The Debye temperature is that of a Debye spectrum with the same mean frequency, and can lie far from the usual one, which rests on the sound waves.", "The dispersion's lines are in the reciprocal axes of the conventional cell, and run from Γ up to the wave that doubles the primitive cell. A point with * is interpolated, which is least sure for the lowest branches, and can make a real mode imaginary. At ζ = 0 the longitudinal modes have their shift for that direction. The moments make some equivalent directions unlike. Each line is only one of those, and its indices don't say which.", "Wavevectors q are in the reciprocal axes of the conventional cell.", "The remaining notes are on the crystal's structure and ground state.", "In our tests on oxides of divalent Mn or Ni, the gap in r²SCAN with a U was mostly too narrow, by up to 1.8 eV.", "r²SCAN+U can choose the wrong magnetic order, or give one to a crystal that really has none."], "values": {"has_imaginary_modes": false, "highest_frequency_cm-1": 920, "optical_frequencies_at_gamma_cm-1": [75, 102, 102, 118, 118, 123, 154, 154, 175, 192, 216, 216, 220, 247, 272, 272, 316, 316, 326, 346, 410, 415, 415, 468, 470, 755, 755, 792, 792, 809, 810, 835, 901], "frequencies_at_zone_boundary_cm-1": {"q = (0, 0, 1)": [60, 60, 101, 110, 122, 122, 138, 138, 163, 163, 171, 172, 182, 218, 218, 246, 246, 249, 260, 266, 324, 324, 374, 423, 423, 433, 439, 473, 755, 755, 797, 797, 805, 840, 892, 909], "q = (1/2, 0, 1/2)": [62, 85, 86, 111, 113, 121, 124, 141, 162, 165, 184, 185, 191, 212, 220, 237, 246, 249, 268, 298, 335, 338, 372, 382, 408, 436, 472, 491, 757, 769, 791, 794, 810, 824, 888, 914], "q = (1/2, 1/2, 0)": [81, 89, 102, 113, 116, 132, 141, 148, 153, 159, 163, 174, 186, 204, 212, 219, 238, 254, 275, 279, 329, 374, 375, 384, 412, 440, 457, 472, 752, 775, 799, 808, 826, 837, 891, 895]}, "dispersion_cm-1": {"(ζ, 0, 0)": {"ζ = 0": [0, 0, 0, 75, 102, 110, 118, 120, 123, 154, 175, 180, 192, 216, 220, 247, 257, 272, 281, 316, 326, 346, 351, 410, 415, 417, 468, 470, 755, 779, 792, 809, 810, 835, 880, 901], "ζ = 1/2*": [44, 66, 107, 108, 115, 129, 135, 135, 138, 158, 167, 181, 183, 213, 219, 232, 236, 251, 266, 294, 329, 344, 373, 404, 421, 434, 454, 475, 755, 768, 794, 808, 820, 829, 894, 899], "ζ = 1": [60, 60, 101, 110, 122, 122, 138, 138, 163, 163, 171, 172, 182, 218, 218, 246, 246, 249, 260, 266, 324, 324, 374, 423, 423, 433, 439, 473, 755, 755, 797, 797, 805, 840, 892, 909]}, "(ζ, ζ, 0)": {"ζ = 0": [0, 0, 0, 75, 102, 110, 118, 120, 123, 154, 175, 180, 192, 216, 220, 247, 257, 272, 281, 316, 326, 346, 351, 410, 415, 417, 468, 470, 755, 779, 792, 809, 810, 835, 880, 901], "ζ = 1/4*": [47, 61, 85, 96, 107, 114, 129, 129, 138, 155, 173, 178, 182, 208, 222, 246, 250, 260, 260, 310, 324, 361, 368, 386, 416, 434, 463, 470, 754, 781, 788, 809, 821, 836, 885, 900], "ζ = 1/2": [81, 89, 102, 113, 116, 132, 141, 148, 153, 159, 163, 174, 186, 204, 212, 219, 238, 254, 275, 279, 329, 374, 375, 384, 412, 440, 457, 472, 752, 775, 799, 808, 826, 837, 891, 895]}, "(0, 0, ζ)": {"ζ = 0": [0, 0, 0, 75, 102, 102, 118, 118, 123, 154, 154, 192, 205, 216, 216, 220, 272, 272, 310, 316, 316, 326, 346, 415, 415, 461, 470, 487, 755, 755, 792, 792, 809, 829, 896, 901], "ζ = 1/2*": [55, 55, 88, 88, 112, 114, 114, 136, 149, 165, 165, 197, 202, 216, 216, 234, 242, 272, 272, 306, 328, 328, 356, 407, 407, 428, 475, 493, 757, 757, 791, 791, 808, 821, 885, 920], "ζ = 1": [60, 60, 101, 110, 122, 122, 138, 138, 163, 163, 171, 172, 182, 218, 218, 246, 246, 249, 260, 266, 324, 324, 374, 423, 423, 433, 439, 473, 755, 755, 797, 797, 805, 840, 892, 909]}}, "density_of_states": {"bin_width_cm-1": 50, "percent_of_modes": [1, 8, 15, 13, 11, 8, 6, 5, 6, 5, 0, 0, 0, 0, 0, 9, 8, 3, 2]}, "mean_frequency_cm-1": 367, "mean_frequency_by_element_cm-1": {"Ce": 165, "Mn": 143, "As": 326, "O": 431}, "debye_temperature_of_the_mean_frequency_K": 704, "widest_gap_cm-1": 255, "branch_groups": [{"branches": 28, "range_cm-1": [0, 497], "kinetic_energy_percent": {"O": 61, "As": 18, "Ce": 11, "Mn": 11}}, {"branches": 6, "range_cm-1": [752, 845], "kinetic_energy_percent": {"O": 85, "As": 15}}, {"branches": 2, "range_cm-1": [880, 920], "kinetic_energy_percent": {"O": 91}}], "zero_point_energy_meV_per_atom": 68.3, "vibrational_free_energy_meV_per_atom": {"50 K": 68, "100 K": 66, "200 K": 55, "298 K": 37, "600 K": -55, "1000 K": -231}, "vibrational_entropy_J_per_K_mol_atoms": {"50 K": 1.6, "100 K": 5.9, "200 K": 14.5, "298 K": 21.4, "600 K": 36.1, "1000 K": 48.1}, "isochoric_heat_capacity_J_per_K_mol_atoms": {"50 K": 3.6, "100 K": 9.2, "200 K": 15.5, "298 K": 18.8, "600 K": 22.8, "1000 K": 24.1}, "isochoric_specific_heat_at_298_K_J_per_g_K": 0.477, "mean_on_site_force_constant_N_per_m": {"Ce": 290, "Mn": 77, "As": 753, "O": 243}, "rms_displacement_along_one_axis_at_298_K_Å": {"Ce": 0.069, "Mn": 0.098, "As": 0.074, "O": 0.107}, "rms_displacement_along_one_axis_at_0_K_Å": {"Ce": 0.031, "Mn": 0.049, "As": 0.036, "O": 0.063}, "rms_displacement_by_axis_at_298_K_Å": {"Ce": {"c": 0.062, "perpendicular to c": 0.071}, "Mn": {"c": 0.098, "perpendicular to c": 0.098}, "As": {"c": 0.063, "perpendicular to c": 0.079}, "O": {"c": 0.096, "perpendicular to c": 0.112}}}, "structure": {"cell": {"a": 7.011, "c": 6.321}, "sites": [["Ce", "2a", 0, 0, 0], ["Mn", "2c", 0, 0.5, 0.25], ["As", "2b", 0, 0, 0.5], ["As", "2d", 0, 0.5, 0.75], ["O", "8i", 0.1842, 0, 0.6742], ["O", "8i", 0.3168, 0, 0.0781]], "relaxed_in": "r²SCAN+U (U = 1 eV on Ce and 1.7 eV on Mn)", "starting_structure": "a calculated one from the Alexandria database"}, "ground_state": {"method": "r²SCAN+U", "program": "dft", "energy_above_hull_meV_per_atom": 22, "magnetic_order": "antiferromagnetic"}, "notes_on_the_results": {"notes": ["The optical frequencies at Γ are without the shift of the longitudinal modes, which takes none above the highest.", "The zone's boundary is listed only where a wave doubles the cell. The softest mode there has 39% of its kinetic energy on Ce, 27% on As, 18% on O and 17% on Mn, and moves the atoms mostly perpendicular to c.", "The forces are those of its calculated antiferromagnetic order at 0 K."]}, "run_times": {"this_property": ["r²SCAN+U single point, 87 runs (spin-polarised): from 56 s (24 atoms, 108 k-points) to 10 min (48 atoms, 54 k-points) on 16 vCPUs, summing to 6.6 h.", "PBEsol+U single point (24 atoms, 32 k-points, spin-polarised): 1.7 min on 4 vCPUs (Intel Xeon).", "PBEsol+U single point (24 atoms, 144 k-points, spin-polarised): 69 s on 16 vCPUs (Intel Xeon).", "PBEsol+U relaxation (24 atoms, 32 k-points, spin-polarised, 6 steps): 96 s on 16 vCPUs (Intel Xeon).", "PBEsol+U single point with band energies, 3 runs (24 atoms, 144 k-points, spin-polarised): from 62 s (bands at 10 k-points) to 1.8 min (bands at 28 k-points) on 16 vCPUs (Intel Xeon), summing to 4.5 min.", "PBEsol+U DFPT permittivity and Born charges with their ground state (24 atoms, 48 k-points, 192-point k-mesh for the field's response in a reduced basis, spin-polarised): 4.8 min on 16 vCPUs (Intel Xeon).", "phonopy, phonon spectrum and thermal properties from given force constants (12 atoms): 5 s on 4 vCPUs (AMD EPYC).", "phonopy, phonon density of states from given force constants (12 atoms): 3 s on 4 vCPUs (AMD EPYC).", "phonopy, phonon dispersion from given force constants (12 atoms): 2 s on 4 vCPUs (AMD EPYC).", "Together these used 109 vCPU-hours."]}}